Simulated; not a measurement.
{"film": "amorphous InGaZnO₄ of low density (5.53 g/cm³)", "defect": "an oxygen vacancy", "method": "Plane-wave PAW DFT in VASP 6.6.1, with the potentials In_d, Ga_d_GW, Zn, O and H, at 450 eV, in a periodic amorphous cell of about 72 metal atoms, made self-consistent at the one k-point (¼, ¼, ¼). Each run begins with a rough one in PBEsol, which in a charged cell gives a BRMIX warning, as it starts from neutral atoms. Every run is a single point at a structure that r²SCAN relaxed in our DFT code, in a cell that a learned potential had quenched. A defect's structure is a minimum from a search about one site. It needn't be the lowest there, nor its charge the stable one. The cell has one defect for about 100 O, and a uniform background cancels any charge. Its O are matched to the perfect film's by the least movement, which also names any vacant site, and a distance from the defect is from the nearest of that site and its H. r²SCAN and LAK are meta-GGAs, and HSE06 is a screened hybrid. A shift is a core electron's binding energy, as XPS sees it, less its element's mean in the perfect cell. An initial-state shift has no hole, and is that of the depth of r²SCAN's 1s level, for the metals too. A shift with the hole comes from the cost in total energy of taking an electron from one atom's O 1s, In 3d, Ga 2p or Zn 2p shell and out of the cell, while the valence electrons relax, without spin, and the atoms and the other core electrons are held. That cost less the 1s level's depth is set against its mean over eight O, or two atoms of that metal, drawn at random from the perfect cell, and the difference is added to the initial-state shift. A defect's cell is aligned with the perfect one on the levels of the half of the atoms that lie furthest from the defect. The atoms described are any hydroxyl's O, the nearest metal to any H on metal and, where electrons are trapped, the nearby metal or pair of metals whose spheres gain most s electrons in r²SCAN. Beside an H, those must also match the metals that hold the electrons in our DFT code. If that leaves no O or no metal, the most changed one is added, which is that within 4 Å whose 1s level the defect moves most, up or down. In, Ga and Zn count as bonded to O within 2.65, 2.35 and 2.5 Å, and to H within 2.45, 2.2 and 2.25, and H to O within 1.3.", "film's_making": "The film is modelled by 8 cubic, periodic and stoichiometric cells of 168 atoms, with no surface and no hydrogen of their own. A learned potential cooled each from a melt, at 10 K/ps from 1,900 to 700 K, in a swollen box that it then released, which left it less dense, with wider voids. r²SCAN relaxed the cells to zero pressure, though a cube keeps a shear stress of about 1 GPa, and aged them: it put a vacancy (neutral, and +2) or a proton at each O, or a hydride beside each metal atom, relaxed, undid that and relaxed again, and kept any form that was over 0.04 eV lower with no O–O or metal–metal bond. A wider search can still find lower ones. A sputtered or ALD film isn't made so, and its structure may differ.", "known_errors": "An initial-state shift can have the wrong sign beside a defect: in our first 450 or so defects, r²SCAN's hole added 0.4 to 1.0 eV at a hydroxyl, and took 0.3 to 1.0 eV from a metal with trapped electrons, 0.2 ± 0.1 from a hydride's metal and 0.1 ± 0.2 from an O beside a vacancy. Beside a charged defect that was alone, with no free carriers, the shifts would be roughly 0.2 eV higher for each positive charge and lower for each negative one, which can be 100% of them, and that isn't added. The few drawn atoms leave the zero of the shifts with a hole unsure by about 0.04 eV, or 8% of a shift of 0.5 eV. In five defects' cells, a cutoff of 600 eV or four k-points moved r²SCAN's shifts by at most 0.01 eV, or 2% of their mean size. Between gases, such shifts were within about 5% of those of PySCF with all electrons, though each metal had only two or three gases. No larger cell was tried, and no second code has repeated a film.", "lab_check": "Against hydroxyls' measured O 1s shifts in eight crystalline hydroxides and oxyhydroxides, r²SCAN's were 14% (0.16 eV) off on average, mostly too small, which passes our bar of 25%. LAK's and HSE06's were 12% off. In amorphous InGaZnO₄, ZnGa₂O₄ and ZnAl₂O₄, seven separations of O 1s from a metal's line, less the same in that metal's own oxide, were 92% (0.23 eV) off in r²SCAN, which misses that bar, though the sources themselves scatter by 0.1 to 0.3 eV. The shifts of metal–metal bonds in GaSe and InSe had the right sign and were 33% too small, but are too few for a test. No shift at a vacancy or a hydride was checked.", "series": "XPS shifts: oxygen vacancies in amorphous InGaZnO₄ of low density (5.53 g/cm³)", "cell": {"name": "cell 7, site 152", "atoms_with_no_defect": "In24 Ga24 Zn24 O96", "side_Å": 13.14, "film's_density_g/cm³": 5.53}, "charge": "0", "metals_about_the_vacant_site_in_the_perfect_film": "InGaZn2", "atoms_within_4_Å_of_the_defect_or_described_below,_by_their_numbers_in_this_cell,_xyz_in_Å": "the vacant site: 0.00 0.00 0.00; In 12: 1.83 0.21 -0.42; Zn 50: 0.63 -0.93 1.64; O 80: -1.93 -0.62 -0.53; Zn 55: -1.85 1.02 0.54; Ga 40: -0.76 -0.78 -1.97; O 104: -0.65 0.56 2.14; O 92: 1.01 -1.29 -2.10; O 86: -0.99 0.92 -2.74; O 107: 1.95 1.49 -2.07; O 142: 2.54 -0.91 2.04; O 98: -2.30 2.42 -0.70; O 75: 0.02 -2.60 2.50; Zn 66: 0.19 2.16 2.89; Ga 42: 0.43 2.16 -2.88; O 164: -1.86 -2.09 -2.65; O 145: 3.41 1.84 0.32; O 91: -3.53 0.59 1.56; O 161: 3.81 -0.77 -0.70; In 11: -2.12 -0.30 3.37; Ga 47: -2.69 1.77 -2.37", "about_this_form": ["In r²SCAN this form's highest filled level lies 0.3 to 0.7 eV under the conduction edge. ", "Ga 40 gains under 0.2 e of Bader charge in our DFT code's r²SCAN, or a tenth of the two trapped electrons, so it isn't counted as sharing them."], "atoms": [{"line": "O 1s of atom 142", "is": "the most changed O within 4 Å", "neighbours_(and_how_many_O_each_metal_has)": "Zn at 1.95 Å (3 O), Zn at 1.95 Å (4 O), In at 2.08 Å (5 O)", "from_the_defect_Å": 3.38, "in_the_perfect_film": "Zn at 1.98 Å (4 O), Zn at 2.00 Å (4 O), In at 2.16 Å (5 O), In at 2.20 Å (6 O)", "moved_from_there_Å": 0.61, "initial-state_shift_in_r²SCAN_eV": -0.46, "of_which_the_change_from_the_perfect_film_eV": -0.69, "shift_with_the_hole_eV": {"r²SCAN": -0.88, "LAK": -0.92, "HSE06": -0.98}}, {"line": "In 3d of atom 12", "is": "a metal with a share of the trapped electrons", "neighbours": "O at 2.09, 2.23, 2.38 and 2.40 Å; nearest metal Zn at 2.65 Å", "from_the_defect_Å": 1.89, "in_the_perfect_film": "O at 2.05, 2.11, 2.16, 2.20, 2.23 and 2.37 Å; nearest metal Zn at 2.97 Å", "moved_from_there_Å": 0.21, "s_electrons_gained_in_r²SCAN": 0.22, "initial-state_shift_in_r²SCAN_eV": 0.15, "of_which_the_change_from_the_perfect_film_eV": 0.24, "shift_with_the_hole_eV": {"r²SCAN": -0.58, "LAK": -0.56, "HSE06": -0.69}}, {"line": "Ga 2p of atom 40", "is": "a metal that gains s electrons but holds little of the trapped ones", "neighbours": "O at 1.84, 1.84, 1.86 and 1.89 Å; nearest metal Ga at 2.70 Å", "from_the_defect_Å": 2.25, "in_the_perfect_film": "O at 1.87, 1.90, 1.91, 1.95 and 2.14 Å; nearest metal Ga at 2.84 Å", "moved_from_there_Å": 0.38, "s_electrons_gained_in_r²SCAN": 0.04, "initial-state_shift_in_r²SCAN_eV": 0.08, "of_which_the_change_from_the_perfect_film_eV": 0.0, "shift_with_the_hole_eV": {"r²SCAN": -0.07, "LAK": -0.07, "HSE06": -0.08}}], "other_atoms_within_4_Å": {"columns": "the atom (and its neighbours), its distance from the defect in Å, its initial-state shift in r²SCAN, and the change in that from the perfect film, in eV", "rows": ["Zn 50 (3 O, was 4 O) 1.99 0.64 0.46", "O 80 (Ga2Zn, was Ga3Zn) 2.10 -0.50 0.14", "Zn 55 (4 O, was 5 O) 2.18 -0.12 0.11", "O 104 (InZn3) 2.30 0.59 0.56", "O 92 (In2GaZn) 2.66 0.51 0.35", "O 86 (Ga3) 3.06 0.37 0.18", "O 107 (In2GaZn) 3.21 0.11 -0.07", "O 98 (InGaZn) 3.41 -0.09 0.12", "O 75 (InZn3) 3.60 0.35 -0.01", "Zn 66 (4 O) 3.62 0.08 0.20", "Ga 42 (4 O) 3.63 -0.16 0.06", "O 164 (Ga2Zn) 3.85 -0.24 -0.06", "O 145 (In3Ga, was In3) 3.89 0.19 0.29", "O 91 (In2GaZn) 3.91 0.11 0.52", "O 161 (In2GaZn) 3.95 -0.05 -0.19", "In 11 (5 O) 3.99 -0.06 0.33", "Ga 47 (4 O) 4.00 0.26 0.13"]}, "initial-state_shifts_in_r²SCAN_of_the_cell's_95_O": {"mean_change_from_the_perfect_film_of_the_12_within_4_Å_eV": 0.09, "greatest_eV": {"here": 0.91, "at_the_same_sites_in_the_perfect_film": 0.65}, "number_over_+0.8_eV": {"here": 1, "at_the_same_sites_in_the_perfect_film": 0}}, "mean_seconds_for_one_hole_on_16_vCPUs,_with_the_last_two_starting_from_r²SCAN's_orbitals": {"the start in PBEsol": 282, "r²SCAN": 481, "LAK": 638, "HSE06": 2864}, "run_times": ["r²SCAN ground state, with core levels and field gradients, in VASP, 2 runs (167 to 168 atoms): 681 to 751 s each on 16 vCPUs (AMD EPYC, Intel Xeon).", "single points with a core hole in r²SCAN, then LAK, then HSE06, in VASP, 3 runs (167 atoms): 4,102 to 4,560 s each on 16 vCPUs (AMD EPYC, Intel Xeon).", "LAK ground state, with core levels and field gradients, in VASP (167 atoms): 819 s on 16 vCPUs (AMD EPYC).", "HSE06 ground state, with core levels and field gradients, in VASP (167 atoms): 2,584 s on 16 vCPUs (AMD EPYC)."]}